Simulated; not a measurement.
{"fragment": "AlI2", "formula": "AlI2", "face": "η₂-CuAl(001)", "about": "Part of a network of reactions for the thermal atomic layer deposition of CuAl on itself. The slab was cut from the crystal at rev-vdW-DF2's lattice (a = 12.064, b = 4.085, c = 6.914 Å), and is 11.3 Å thick, with its lowest 70% of atoms held and Al and Cu outermost. That cell is monoclinic, with β = 124.9°. In rev-vdW-DF2 it had the lowest surface energy of 43 endings of 6 low-index faces that aren't polar, each in its smallest cell, at chemical potentials midway between those of the film's equilibria with its two neighbouring solids. In rev-vdW-DF2's tests of this slab with Cl, CO and an adatom, a finer k-mesh than the energies' moved an energy of adsorption by up to 0.02 eV (1.6%), a wider cell (where the site was the same) by 0.01 eV (1.1%), and more held layers by 0.05 eV (3.6%), where the percentages are of those energies' mean size. The film is taken to be this form of the crystal, though it may grow in another, or be amorphous.", "method": "Plane-wave PAW DFT. rev-vdW-DF2 made the structures and vibrations, from starts that learned potentials proposed, and r²SCAN+rVV10, optB88-vdW and RPBE are single points on those structures. optB88-vdW is close kin to rev-vdW-DF2, so their agreement shows little, and RPBE has no dispersion, so it binds large fragments too weakly. A star marks what is adsorbed. Each fragment is alone in its cell on a clean face, where a film that grows is crowded and rough. Energies are electronic, with no zero-point energy unless they say so. The slab is Al60Cu55, with its lowest 80 atoms held, in a cell of 1.23 nm² by 27.5 Å, with a dipole correction. Its k-mesh is 2×2 shifted for structures and 3×3 shifted for energies, which are extrapolated from a Gaussian smearing of 0.2 eV. Each energy had a search for lower electronic states. rev-vdW-DF2's also tested for a magnet, and the other methods have spin only where it found one. Free molecules and solids were relaxed in rev-vdW-DF2 too, in cells and meshes of their own, and each method has one cutoff for them and the slab. Atoms count as bonded within 1.22 times the sum of their covalent radii plus 0.1 Å, and hollows of different stacking aren't told apart. Wavenumbers are with the slab held still, so by the reduced mass the stretch of a bond to one of its atoms is too low, by up to about half where that atom is much the lighter.", "search": "The learned potential PET-MAD relaxed 112 starts, which were made by docking it at random sites. It then tried 64 changes to the lowest. Another learned potential relaxed 144 more starts. DFT relaxed 5 of the proposed structures.", "known_errors": ["Against 9 binding energies of H, O and small molecules on Ru, Rh and Ir, derived from measurements, the mean absolute error was 0.33 eV (29% of the mean size) in rev-vdW-DF2, 0.49 (43%) in r²SCAN+rVV10, 0.33 (29%) in optB88-vdW and 0.29 (25%) in RPBE. In rev-vdW-DF2, all of them were too strong. RPBE's error is mostly that of NH₃ and two alkanes, which it binds too weakly or not at all. In rev-vdW-DF2, 7 differences between them of over 0.2 eV (0.61 on average) were 25% off, and 100% had the right sign. So rev-vdW-DF2 missed our pass mark (0.2 eV and 25%, with differences under 50% off and 85% right in sign). Trends between faces are barely tested. No measured case had a halogen, a precursor or a large ligand, or was on Mo or a compound.", "In all 26 whole reactions that were checked against tabulated enthalpies (of metal halides, carbonyls and RuO₄), all four methods put the way from the gaseous precursor to the film too far uphill, by a mean 1.6 to 1.9 eV a molecule (47% to 57% of the mean size). Their spread doesn't show this error, and how it's shared among the steps is unknown.", "A random 75 early fragments were searched again, about three times as hard and from another seed. In rev-vdW-DF2 that found a state over 0.1 eV lower (3% of a mean formation energy) in 6 of them, by at most 0.8 eV. The larger ones among them had had about 50 to 65 starts on PET-MAD, where later ones have 112."], "first_starts_that_became_something_else_on_PET-MAD": {"AlI* + I*": 6}, "formation_energy_eV": {"reaction": "Al(solid) + 2 HI(g) → AlI2* + H2(g)", "rev-vdW-DF2": -3.4, "r²SCAN+rVV10": -3.5, "optB88-vdW": -3.62, "RPBE": -2.59, "range": "1.03 eV, 31% of their mean size (0.22 eV without RPBE)", "signs": "agree"}, "in_rev-vdW-DF2": {"bonded": "Al to 3 Al and 2 Cu; I to 1 Al (×2)", "bonds_to_the_slab_Å": {"Al1–Al(s)": [2.52, 2.84, 2.84], "Al1–Cu(s)": [2.65, 2.85], "I2–Al(s)": [2.89], "I3–Al(s)": [2.89]}, "own_bonds_Å": {"Al1–I2": 2.66, "Al1–I3": 2.66}, "bader_charge_e": -0.65, "bader_charges_e": {"Al1": 0.78, "I2": -0.71, "I3": -0.71}, "work_function_eV": {"clean": 4.09, "with_it": 4.33}, "d_band_centre_of_the_bonded_atoms_when_clean_eV": -3.68, "largest_move_of_a_slab_atom_Å": 0.21, "wavenumbers_cm-1": "28 35 49 58 69 90 168 292 294", "poses_and_their_eV_above_it_on_the_structures_mesh": [["Al to 3 Al and 2 Cu; I to 1 Al (×2)", 0.0], ["Al to 2 Al and 1 Cu; I to 1 Al", 0.14], ["Al to 3 Al and 1 Cu; I to 1 Al (×2)", 0.15], ["Al to 1 Al and 1 Cu; I to 1 Al", 0.37]], "structure_Å": "Al1 0.00 0.00 1.46; I2 2.18 -0.68 2.81; I3 -1.65 1.58 2.81; Cu(s) 0.14 0.25 -1.17; Al(s) 2.42 -0.13 -0.01; Al(s) -1.28 2.06 -0.01; Cu(s) 1.25 2.11 0.02; Al(s) -1.11 -1.87 0.20"}, "doubts": ["Some of these results are doubtful; see the notes after them."], "notes_on_the_results": {"doubts": ["In DFT 1 of its 5 starts didn't stay whole, and the lowest of those became AlI* + I*, so this minimum may be a high and short-lived one, whose energy is no guide to how strongly the face binds it."]}, "run_times": ["a search for a fragment's poses with the learned potential PET-MAD (118 atoms): 481 s on 16 vCPUs (AMD EPYC).", "relaxations with a learned potential, and not DFT (118 atoms): 12 s on one shared H100.", "rev-vdW-DF2 relaxation of a slab, 6 runs (115 to 118 atoms): 94 to 451 s each on 16 vCPUs (AMD EPYC, Intel Xeon).", "rev-vdW-DF2 single point on a slab, with a search for lower electronic states, 3 runs (115 to 118 atoms): 61 to 696 s each on 16 vCPUs (Intel Xeon).", "r²SCAN+rVV10 single point on a slab, with a search for lower electronic states, 2 runs (115 to 118 atoms): 171 to 281 s each on 16 vCPUs (AMD EPYC, Intel Xeon).", "optB88-vdW single point on a slab, with a search for lower electronic states, 2 runs (115 to 118 atoms): 69 to 266 s each on 16 vCPUs (AMD EPYC, Intel Xeon).", "RPBE single point on a slab, with a search for lower electronic states, 2 runs (115 to 118 atoms): 43 to 59 s each on 16 vCPUs (AMD EPYC).", "rev-vdW-DF2 force constants of an adsorbate by finite differences in the DFT code (118 atoms): 351 s on 16 vCPUs (AMD EPYC)."]}